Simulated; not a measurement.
{"formula": "In3Ga2", "space_group": "C2/c", "property": "orbital make-up of the electronic states", "method": {"name": "r²SCAN, with Löwdin's projections of the states", "program": "our DFT code", "known_error": "In our tests on 61 crystals, our DFT code and VASP agreed within 0.05 eV on a centre and 1 point on a share nine times in ten, but another choice of orbitals often changes a share by 10 to 60% of itself, and typically moves a centre by 0.1 eV, or by 0.3 for an early metal's d and 0.7 for a metal's p."}, "notes": ["Our DFT code projects the states on free atoms' orbitals, made orthogonal by Löwdin's method, and our own script averages over energy, so counts and shares are approximate.", "A shell's centre is the mean energy of the middle 80% of its filled states, over all its element's atoms, and its marks are the means around their 10% and 90% points. Its count includes its share of the bonds, so a formally empty shell has one too.", "Energies are from the Fermi level, and states are counted down to −17 eV. A shell may have gaps between its marks, so its centre is a mean and needn't be a level. Weight in a distant band can pull a mark far out, and the centre too.", "Densities of states are of both spins, and are converged to about 5%, except beside narrow peaks and in dips. Those at the Fermi level are averaged over about 0.1 eV, so beside a steep edge they take in its tail.", "The rest of the states lies in shells that aren't named, such as most elements' outer s, or in no orbital, as between the atoms.", "These states are calculated without spin–orbit coupling, which would split In 5p."], "caution": "The crystal's structure or ground state is in some doubt; see the notes after the results.", "structure": {"cell": {"a": 9.317, "b": 9.039, "c": 5.977, "beta": 70.88}, "sites": [["In", "4e", 0, 0.0577, 0.25], ["In", "8f", 0.1652, 0.3806, 0.4311], ["Ga", "8f", 0.1465, 0.3102, 0.9243]], "relaxed_in": "r²SCAN", "starting_structure": "a calculated one from the Alexandria database"}, "values": {"filled_shells": {"In 5s": {"electrons_per_atom": 1.2, "centre_eV": -4.7, "lower_mark_eV": -8.7, "upper_mark_eV": -1.2}, "In 5p": {"electrons_per_atom": 1.6, "centre_eV": -3.58, "lower_mark_eV": -8.5, "upper_mark_eV": -0.5}, "Ga 4s": {"electrons_per_atom": 1.2, "centre_eV": -5.92, "lower_mark_eV": -9.5, "upper_mark_eV": -1.7}, "Ga 4p": {"electrons_per_atom": 2.1, "centre_eV": -3.42, "lower_mark_eV": -7.8, "upper_mark_eV": -0.5}}, "states_at_the_fermi_level_per_eV_per_atom": 0.39, "mean_states_per_eV_per_atom_in_ranges_from_the_fermi_level": {"−1.5 to 0 eV": 0.44, "−0.3 to 0 eV": 0.42, "0 to 0.3 eV": 0.36, "0 to 1.5 eV": 0.38}, "shares_at_the_fermi_level_percent": {"In 5p": 42, "Ga 4p": 35, "In 5s": 15, "Ga 4s": 7, "the rest": 2}, "states_at_the_fermi_level_per_eV_per_atom_of_its_element": {"In 5s": 0.094, "In 5p": 0.27, "Ga 4s": 0.064, "Ga 4p": 0.34}}, "ground_state": {"method": "r²SCAN", "program": "our DFT code", "energy_above_hull_meV_per_atom": 58, "magnetic_order": "none"}, "notes_on_the_results": {"notes": ["Within 1.5 eV of the Fermi level the density of states, per eV and atom and averaged over about 0.1 eV, is highest (0.46) at −1.10 eV. Within 1.5 eV of the Fermi level it is lowest (0.35) at +0.25 eV.", "The remaining notes are on the crystal's structure and ground state.", "The crystal's relaxation moved far from the starting structure."]}, "run_times": {"this_property": ["Our DFT code, r²SCAN single point with density of states (10 atoms, 252 k-points, 1,452-point k-mesh for the density of states): 46 s on 16 vCPUs (AMD EPYC)."]}}